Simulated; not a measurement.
{"material": "amorphous Zr₀.₆Tm₀.₄O₁.₈ on InP", "family": "amorphous insulators on silicon, germanium and other cubic channels", "design": {"channel": "InP", "host": "Zr", "guest": "Tm", "share": 0.4, "nitrogen": 0}, "what": "one periodic stack of amorphous Zr₀.₆Tm₀.₄O₁.₈ and InP(001), with two interfaces", "formula": "In48Tm20Zr30O102P40", "method": "A stack is periodic, with two abrupt interfaces on InP(001), and has no native oxide, interlayer, hydrogen or fixed charge. Both of the channel's faces end in In. The insulator has just enough extra anions to take the electrons of the faces' cut bonds. The insulator was melted and quenched between the faces by the learned potential PET-MAD, with every mass set to 25 u, under restraints that keep the channel whole, its back bonds free of anions, the anions apart and the film unpolarised. Then r²SCAN relaxed it for up to about eight steps at one k-point, with the channel's inner planes held, and lined up the two sides by the potentials at their atoms. The insulator's edges are medians over 6 cells of the glass alone, which PET-MAD quenched and r²SCAN relaxed. They are from PBE0 with 1/ε∞ of exact exchange, in one snapshot of PET-MAD's zero-point and 300 K vibrations. The channel's edges are HSE06's at r²SCAN's lattice, with the valence edge raised as spin–orbit coupling raises r²SCAN's. The code is our DFT code, but for the channel's lattice and spin–orbit shift and the glass's ε∞, which are VASP's.", "check_against_measurements": {"summary": "This method failed its check, against internal photoemission from one group on 12 channels and photoemission from seven groups on silicon. Between channels, a change in the insulator's conduction edge over the channel's valence edge was 0.68 eV off (root mean square), where 0.5 was allowed and predicting no change gives 0.70. A change of insulator was 0.69 eV off for electrons, against 0.64, and 0.87 for holes, against 0.92. Without silica, both were about twice as far off as predicting no change. Against internal photoemission, the conduction edges of insulators other than silica lay 0.5 eV too low on silicon, on average, and 0.5 eV too high on germanium. Barriers for holes were 0.7 eV too high on average, and Al₂O₃'s and HfO₂'s on silicon 0.9 to 2.3 eV too high. Nine of the alloy channels weren't compared, SiGe among them. The channel's gap, which the barrier for electrons subtracts, is unchecked, as are the density, the permittivity and the bonds.", "properties": {}}, "known_limit": "Where our DFT code holds a lanthanide's 4f shell in the core, it uses pslibrary's PAW files with an added f projector. That projector was set by agreement with VASP, so a repeat in VASP isn't wholly independent.", "caveats": ["The potential feels no long-range field, and it sets where the ions near the interface end up, and so the interface's dipole. Melting eight pairs again in r²SCAN moved their mean barriers by up to 0.7 eV, and the standard errors leave that out.", "A stack has a gap if r²SCAN gives it over 0.3 eV at its one k-point. The others are averaged in, and the mean is unsound if they are the majority.", "The learned potential treated Tm as Lu. DFT has Tm with its 4f shell in the core, so the edges leave out any 4f levels.", "By our own rule, a cell is partly crystallised if its cations' strongest Bragg peak is over half a perfect crystal's. Glassy ones have 0.15 to 0.4 of it, and some lie between.", "The hybrid's gaps of these glasses can miss those of real films by about 2 eV either way. Silica's is 9.9 eV against a measured 8.9 (Afanas'ev and Stesmans, 2000)."], "this_stack": {"electron_barrier_ev": 2.32, "hole_barrier_ev": 2.289, "r2scan_gap_at_one_k_point_ev": 1.826}, "mean_of_all_stacks": {"electron_barrier_ev": 2.304, "hole_barrier_ev": 2.303, "percent_with_a_gap": 100.0}, "partly_crystallised": false, "strongest_bragg_peak_of_the_cations": 0.167, "mean_atom_of_the_channel_faces": {"bonds_to_insulator_anions": 2.312, "bonds_to_insulator_cations": 0.0, "bonds_along_the_face": 0.0, "share_with_under_four_bonds": 0.062}, "largest_force_left_ev_angstrom": 0.136, "quench_ps": 14.1, "structure_from_learned_potential": {"lattice_angstrom": [[11.81, 0.0, 0.0], [0.0, 11.81, 0.0], [0.0, 0.0, 31.861]], "sites_fractional": [["In", 0.0219, 0.0304, 0.4586], ["In", 0.2859, 0.3043, 0.4552], ["In", 0.0084, 0.5247, 0.4715], ["In", 0.2546, 0.7471, 0.4636], ["In", 0.4852, 0.0009, 0.4723], ["In", 0.7212, 0.2258, 0.4657], ["In", 0.5103, 0.5179, 0.4589], ["In", 0.7243, 0.7399, 0.4661], ["P", 0.1195, 0.3922, 0.4172], ["P", 0.3789, 0.1347, 0.4193], ["P", 0.1277, 0.8805, 0.4179], ["P", 0.3772, 0.633, 0.4129], ["P", 0.6285, 0.374, 0.4188], ["P", 0.8715, 0.133, 0.4181], ["P", 0.6195, 0.8842, 0.4208], ["P", 0.8706, 0.6298, 0.4207], ["In", 0.0043, 0.2571, 0.3711], ["In", 0.2551, 0.0068, 0.3711], ["In", 0.9965, 0.7512, 0.3721], ["In", 0.2517, 0.5048, 0.3696], ["In", 0.5031, 0.2523, 0.3702], ["In", 0.7492, 0.9978, 0.372], ["In", 0.506, 0.7583, 0.3706], ["In", 0.7546, 0.5024, 0.3717], ["P", 0.125, 0.125, 0.3243], ["P", 0.375, 0.375, 0.3243], ["P", 0.125, 0.625, 0.3243], ["P", 0.375, 0.875, 0.3243], ["P", 0.625, 0.125, 0.3243], ["P", 0.875, 0.375, 0.3243], ["P", 0.625, 0.625, 0.3243], ["P", 0.875, 0.875, 0.3243], ["In", 0.0, 0.0, 0.278], ["In", 0.25, 0.25, 0.278], ["In", 0.0, 0.5, 0.278], ["In", 0.25, 0.75, 0.278], ["In", 0.5, 0.0, 0.278], ["In", 0.75, 0.25, 0.278], ["In", 0.5, 0.5, 0.278], ["In", 0.75, 0.75, 0.278], ["P", 0.125, 0.375, 0.2317], ["P", 0.375, 0.125, 0.2317], ["P", 0.125, 0.875, 0.2317], ["P", 0.375, 0.625, 0.2317], ["P", 0.625, 0.375, 0.2317], ["P", 0.875, 0.125, 0.2317], ["P", 0.625, 0.875, 0.2317], ["P", 0.875, 0.625, 0.2317], ["In", 0.0, 0.25, 0.1853], ["In", 0.25, 0.0, 0.1853], ["In", 0.0, 0.75, 0.1853], ["In", 0.25, 0.5, 0.1853], ["In", 0.5, 0.25, 0.1853], ["In", 0.75, 0.0, 0.1853], ["In", 0.5, 0.75, 0.1853], ["In", 0.75, 0.5, 0.1853], ["P", 0.125, 0.125, 0.139], ["P", 0.375, 0.375, 0.139], ["P", 0.125, 0.625, 0.139], ["P", 0.375, 0.875, 0.139], ["P", 0.625, 0.125, 0.139], ["P", 0.875, 0.375, 0.139], ["P", 0.625, 0.625, 0.139], ["P", 0.875, 0.875, 0.139], ["In", 0.9931, 0.0059, 0.0923], ["In", 0.2553, 0.2498, 0.0923], ["In", 0.0088, 0.4909, 0.0926], ["In", 0.2445, 0.7559, 0.0951], ["In", 0.5101, 0.9911, 0.0905], ["In", 0.7555, 0.2474, 0.0907], ["In", 0.4948, 0.5045, 0.092], ["In", 0.7489, 0.7517, 0.089], ["P", 0.1435, 0.3812, 0.0437], ["P", 0.3855, 0.1229, 0.0462], ["P", 0.1222, 0.8804, 0.0484], ["P", 0.3734, 0.6425, 0.0503], ["P", 0.6238, 0.3769, 0.0453], ["P", 0.8796, 0.1261, 0.0402], ["P", 0.6281, 0.8742, 0.0354], ["P", 0.8869, 0.6201, 0.0467], ["In", 0.0586, 0.2177, 0.001], ["In", 0.2668, 0.9848, 0.0041], ["In", 0.0027, 0.7556, 0.0002], ["In", 0.2376, 0.5486, 0.9976], ["In", 0.5146, 0.2386, 0.9987], ["In", 0.7378, 0.0202, 0.9839], ["In", 0.4791, 0.7518, 0.9884], ["In", 0.7628, 0.4931, 0.0023], ["O", 0.8308, 0.0063, 0.8424], ["O", 0.7188, 0.2657, 0.8772], ["O", 0.8309, 0.0483, 0.5674], ["Tm", 0.9173, 0.9445, 0.7855], ["Zr", 0.2717, 0.8758, 0.7088], ["O", 0.9582, 0.6442, 0.516], ["Tm", 0.2433, 0.7644, 0.9207], ["Tm", 0.5418, 0.2166, 0.8989], ["O", 0.0414, 0.085, 0.8846], ["Tm", 0.3497, 0.2104, 0.5568], ["O", 0.022, 0.6634, 0.6131], ["Zr", 0.2651, 0.4985, 0.537], ["O", 0.568, 0.7671, 0.9267], ["O", 0.261, 0.6529, 0.5672], ["Tm", 0.2225, 0.07, 0.6365], ["Zr", 0.0734, 0.7056, 0.5501], ["O", 0.7372, 0.7708, 0.5308], ["O", 0.1921, 0.9172, 0.8877], ["Zr", 0.6674, 0.2609, 0.6616], ["O", 0.3296, 0.4563, 0.8613], ["O", 0.3703, 0.055, 0.5227], ["O", 0.6927, 0.1639, 0.7705], ["O", 0.1382, 0.2818, 0.7862], ["Tm", 0.0832, 0.4223, 0.8988], ["O", 0.8964, 0.1912, 0.7986], ["Zr", 0.8515, 0.6812, 0.6394], ["O", 0.6003, 0.124, 0.9576], ["O", 0.8557, 0.104, 0.9418], ["Zr", 0.0085, 0.0095, 0.5682], ["Zr", 0.7428, 0.147, 0.83], ["Zr", 0.3987, 0.4769, 0.9209], ["O", 0.0384, 0.8167, 0.8065], ["O", 0.7045, 0.3465, 0.6092], ["O", 0.3651, 0.9038, 0.8266], ["Tm", 0.9485, 0.9823, 0.6829], ["Zr", 0.4163, 0.2572, 0.713], ["O", 0.0982, 0.4055, 0.6575], ["O", 0.6266, 0.832, 0.7445], ["Zr", 0.8497, 0.229, 0.7373], ["O", 0.0185, 0.0745, 0.6273], ["O", 0.6786, 0.742, 0.6178], ["O", 0.5713, 0.8326, 0.8455], ["Zr", 0.311, 0.905, 0.5444], ["O", 0.1256, 0.463, 0.5647], ["Zr", 0.6609, 0.6317, 0.5584], ["Tm", 0.769, 0.8824, 0.5807], ["O", 0.3877, 0.1085, 0.6099], ["O", 0.2134, 0.7002, 0.7813], ["O", 0.2506, 0.9652, 0.7614], ["O", 0.9426, 0.3802, 0.7467], ["O", 0.2281, 0.2957, 0.5163], ["O", 0.558, 0.5046, 0.8919], ["O", 0.4514, 0.66, 0.8118], ["O", 0.1739, 0.1066, 0.9695], ["Zr", 0.0614, 0.7161, 0.7487], ["O", 0.5904, 0.0795, 0.8517], ["O", 0.7385, 0.3617, 0.7133], ["O", 0.9286, 0.53, 0.8914], ["O", 0.6026, 0.9328, 0.6727], ["Tm", 0.2243, 0.0947, 0.9036], ["Zr", 0.4179, 0.0827, 0.8222], ["O", 0.1716, 0.8233, 0.5179], ["Tm", 0.1686, 0.1238, 0.7429], ["Zr", 0.2776, 0.6071, 0.8321], ["Tm", 0.5505, 0.9416, 0.8987], ["O", 0.5132, 0.5771, 0.5858], ["O", 0.3672, 0.4133, 0.7079], ["O", 0.8269, 0.1905, 0.6724], ["Zr", 0.8212, 0.4025, 0.5588], ["O", 0.9712, 0.8489, 0.7294], ["Tm", 0.7481, 0.4966, 0.8992], ["O", 0.2732, 0.2045, 0.6864], ["O", 0.9647, 0.8511, 0.5613], ["O", 0.143, 0.6853, 0.9692], ["O", 0.9549, 0.5983, 0.7781], ["O", 0.228, 0.4671, 0.9387], ["Zr", 0.5035, 0.9921, 0.6226], ["Zr", 0.1045, 0.5744, 0.6585], ["O", 0.933, 0.3106, 0.5923], ["O", 0.1588, 0.6928, 0.8669], ["O", 0.561, 0.1583, 0.7029], ["O", 0.6029, 0.6317, 0.4936], ["O", 0.66, 0.4624, 0.5432], ["O", 0.1355, 0.5481, 0.7258], ["Zr", 0.5404, 0.3952, 0.588], ["O", 0.1813, 0.2764, 0.8701], ["Zr", 0.6719, 0.133, 0.5589], ["Tm", 0.9137, 0.9638, 0.903], ["O", 0.3598, 0.9496, 0.6651], ["O", 0.6261, 0.0961, 0.4953], ["Zr", 0.8682, 0.2603, 0.9218], ["O", 0.0063, 0.1649, 0.7143], ["Tm", 0.3877, 0.6748, 0.6146], ["O", 0.1754, 0.7356, 0.6944], ["O", 0.898, 0.7903, 0.8823], ["O", 0.7758, 0.3778, 0.9517], ["Zr", 0.5411, 0.6709, 0.8696], ["Zr", 0.1894, 0.9179, 0.8221], ["Tm", 0.9998, 0.2483, 0.6483], ["O", 0.141, 0.9911, 0.6912], ["O", 0.942, 0.3993, 0.5121], ["O", 0.3593, 0.2067, 0.7704], ["O", 0.6077, 0.9685, 0.5709], ["O", 0.4349, 0.2509, 0.8445], ["O", 0.0414, 0.105, 0.5163], ["O", 0.2777, 0.4718, 0.7834], ["O", 0.3899, 0.7753, 0.7385], ["O", 0.5281, 0.2514, 0.5553], ["O", 0.3601, 0.3978, 0.5825], ["Zr", 0.4871, 0.8248, 0.7876], ["Zr", 0.2929, 0.3249, 0.822], ["O", 0.4109, 0.5929, 0.9657], ["O", 0.8133, 0.0162, 0.7325], ["Zr", 0.6117, 0.7574, 0.6836], ["O", 0.3533, 0.8682, 0.9641], ["O", 0.6273, 0.1276, 0.6219], ["O", 0.1064, 0.5001, 0.8334], ["O", 0.7165, 0.6578, 0.8711], ["O", 0.765, 0.2577, 0.5277], ["O", 0.5033, 0.3325, 0.649], ["O", 0.7373, 0.644, 0.6914], ["Tm", 0.2745, 0.3693, 0.6426], ["O", 0.4542, 0.3232, 0.944], ["O", 0.7459, 0.6099, 0.9535], ["O", 0.2758, 0.5594, 0.6523], ["O", 0.4106, 0.0699, 0.8944], ["O", 0.3803, 0.4336, 0.4891], ["Tm", 0.0684, 0.298, 0.5464], ["O", 0.5093, 0.0032, 0.774], ["O", 0.8069, 0.5717, 0.5896], ["O", 0.1733, 0.5962, 0.4919], ["O", 0.37, 0.6611, 0.8885], ["O", 0.1825, 0.9766, 0.5802], ["O", 0.0129, 0.3127, 0.9486], ["O", 0.1812, 0.2341, 0.6034], ["O", 0.4136, 0.8492, 0.5917], ["O", 0.8909, 0.8432, 0.9625], ["Tm", 0.8331, 0.5184, 0.7282], ["Tm", 0.9864, 0.6585, 0.8493], ["Zr", 0.0859, 0.4495, 0.7738], ["O", 0.4742, 0.6723, 0.6749], ["Zr", 0.0471, 0.188, 0.8355], ["O", 0.7216, 0.9309, 0.9221], ["O", 0.2435, 0.0933, 0.8329], ["O", 0.387, 0.8513, 0.4891], ["O", 0.8664, 0.8505, 0.6422], ["Tm", 0.3215, 0.591, 0.7233], ["O", 0.9474, 0.6046, 0.6876], ["Zr", 0.7653, 0.7592, 0.9225], ["O", 0.0635, 0.0401, 0.795], ["O", 0.9513, 0.3018, 0.8682], ["Zr", 0.6373, 0.0169, 0.7312]]}, "structure_after_r2scan": {"lattice_angstrom": [[11.81, 0.0, 0.0], [0.0, 11.81, 0.0], [0.0, 0.0, 31.861]], "sites_fractional": [["In", 0.0223, 0.0251, 0.4585], ["In", 0.287, 0.2995, 0.4551], ["In", 0.01, 0.5169, 0.4725], ["In", 0.2544, 0.7392, 0.4635], ["In", 0.4862, 0.9945, 0.4717], ["In", 0.7223, 0.2197, 0.466], ["In", 0.5117, 0.5115, 0.4587], ["In", 0.7258, 0.7349, 0.4657], ["P", 0.1201, 0.3876, 0.4177], ["P", 0.3796, 0.1304, 0.4193], ["P", 0.1282, 0.8752, 0.4181], ["P", 0.3787, 0.6278, 0.4129], ["P", 0.6305, 0.3691, 0.4188], ["P", 0.8726, 0.129, 0.418], ["P", 0.621, 0.88, 0.4207], ["P", 0.873, 0.6254, 0.4212], ["In", 0.0034, 0.2551, 0.3711], ["In", 0.2536, 0.0047, 0.3713], ["In", 0.9955, 0.7491, 0.3721], ["In", 0.2502, 0.5023, 0.3698], ["In", 0.5021, 0.2504, 0.3704], ["In", 0.7486, 0.9963, 0.3719], ["In", 0.5049, 0.7559, 0.3708], ["In", 0.7542, 0.5012, 0.372], ["P", 0.125, 0.125, 0.3243], ["P", 0.375, 0.375, 0.3243], ["P", 0.125, 0.625, 0.3243], ["P", 0.375, 0.875, 0.3243], ["P", 0.625, 0.125, 0.3243], ["P", 0.875, 0.375, 0.3243], ["P", 0.625, 0.625, 0.3243], ["P", 0.875, 0.875, 0.3243], ["In", 0.0, 0.0, 0.278], ["In", 0.25, 0.25, 0.278], ["In", 0.0, 0.5, 0.278], ["In", 0.25, 0.75, 0.278], ["In", 0.5, 0.0, 0.278], ["In", 0.75, 0.25, 0.278], ["In", 0.5, 0.5, 0.278], ["In", 0.75, 0.75, 0.278], ["P", 0.125, 0.375, 0.2317], ["P", 0.375, 0.125, 0.2317], ["P", 0.125, 0.875, 0.2317], ["P", 0.375, 0.625, 0.2317], ["P", 0.625, 0.375, 0.2317], ["P", 0.875, 0.125, 0.2317], ["P", 0.625, 0.875, 0.2317], ["P", 0.875, 0.625, 0.2317], ["In", 0.0, 0.25, 0.1853], ["In", 0.25, 0.0, 0.1853], ["In", 0.0, 0.75, 0.1853], ["In", 0.25, 0.5, 0.1853], ["In", 0.5, 0.25, 0.1853], ["In", 0.75, 0.0, 0.1853], ["In", 0.5, 0.75, 0.1853], ["In", 0.75, 0.5, 0.1853], ["P", 0.125, 0.125, 0.139], ["P", 0.375, 0.375, 0.139], ["P", 0.125, 0.625, 0.139], ["P", 0.375, 0.875, 0.139], ["P", 0.625, 0.125, 0.139], ["P", 0.875, 0.375, 0.139], ["P", 0.625, 0.625, 0.139], ["P", 0.875, 0.875, 0.139], ["In", 0.9912, 0.0077, 0.0921], ["In", 0.254, 0.2485, 0.0927], ["In", 0.0068, 0.4902, 0.0934], ["In", 0.247, 0.7527, 0.0949], ["In", 0.5086, 0.9909, 0.0904], ["In", 0.7584, 0.2441, 0.0906], ["In", 0.4958, 0.5032, 0.0935], ["In", 0.7457, 0.7518, 0.0892], ["P", 0.132, 0.3697, 0.0442], ["P", 0.3806, 0.1198, 0.0463], ["P", 0.1149, 0.8731, 0.0499], ["P", 0.3741, 0.6348, 0.0498], ["P", 0.6193, 0.3715, 0.0482], ["P", 0.8772, 0.122, 0.0382], ["P", 0.62, 0.8684, 0.0343], ["P", 0.8794, 0.6152, 0.0485], ["In", 0.0577, 0.2083, 0.9961], ["In", 0.2594, 0.9774, 0.0072], ["In", 0.9916, 0.7493, 0.0023], ["In", 0.2263, 0.5361, 0.0033], ["In", 0.5149, 0.2352, 0.0003], ["In", 0.7311, 0.0081, 0.9834], ["In", 0.4667, 0.7493, 0.9863], ["In", 0.7577, 0.4845, 0.0051], ["O", 0.8206, 0.9876, 0.8432], ["O", 0.7041, 0.2706, 0.881], ["O", 0.8332, 0.0372, 0.5669], ["Tm", 0.9125, 0.9403, 0.7856], ["Zr", 0.2706, 0.8581, 0.7077], ["O", 0.9619, 0.6336, 0.518], ["Tm", 0.2391, 0.7236, 0.9248], ["Tm", 0.5356, 0.2046, 0.9007], ["O", 0.0518, 0.034, 0.8815], ["Tm", 0.351, 0.2, 0.5569], ["O", 0.0289, 0.6518, 0.6152], ["Zr", 0.2665, 0.4881, 0.5366], ["O", 0.5524, 0.7518, 0.9223], ["O", 0.2626, 0.6396, 0.5688], ["Tm", 0.2247, 0.0567, 0.6365], ["Zr", 0.0781, 0.6934, 0.5517], ["O", 0.7419, 0.7606, 0.5304], ["O", 0.2048, 0.867, 0.8829], ["Zr", 0.6664, 0.2522, 0.6607], ["O", 0.2939, 0.4337, 0.868], ["O", 0.3725, 0.0462, 0.5219], ["O", 0.7007, 0.1552, 0.7728], ["O", 0.1362, 0.2587, 0.7843], ["Tm", 0.0933, 0.4209, 0.8987], ["O", 0.9079, 0.1406, 0.7922], ["Zr", 0.8555, 0.6617, 0.6387], ["O", 0.6042, 0.1264, 0.96], ["O", 0.852, 0.0861, 0.9416], ["Zr", 0.0112, 0.0003, 0.5678], ["Zr", 0.7562, 0.1437, 0.8328], ["Zr", 0.3849, 0.4666, 0.9224], ["O", 0.0215, 0.7996, 0.8108], ["O", 0.7041, 0.3411, 0.6093], ["O", 0.3778, 0.8968, 0.828], ["Tm", 0.9524, 0.9655, 0.6823], ["Zr", 0.4195, 0.2389, 0.7155], ["O", 0.1088, 0.3929, 0.6619], ["O", 0.6213, 0.8193, 0.7424], ["Zr", 0.848, 0.2071, 0.7356], ["O", 0.022, 0.0614, 0.6272], ["O", 0.6812, 0.7277, 0.6164], ["O", 0.58, 0.8063, 0.8394], ["Zr", 0.3146, 0.8958, 0.5436], ["O", 0.1245, 0.4542, 0.5627], ["Zr", 0.6627, 0.6212, 0.557], ["Tm", 0.7738, 0.8698, 0.581], ["O", 0.3894, 0.0961, 0.6097], ["O", 0.2064, 0.7132, 0.7926], ["O", 0.2629, 0.9479, 0.7609], ["O", 0.9343, 0.36, 0.7479], ["O", 0.2303, 0.2885, 0.5162], ["O", 0.5399, 0.4876, 0.8906], ["O", 0.446, 0.6403, 0.8086], ["O", 0.1691, 0.089, 0.9673], ["Zr", 0.0557, 0.706, 0.7543], ["O", 0.5939, 0.0759, 0.8508], ["O", 0.7314, 0.3461, 0.7131], ["O", 0.9117, 0.4849, 0.8873], ["O", 0.6057, 0.9222, 0.6712], ["Tm", 0.2317, 0.0376, 0.9049], ["Zr", 0.4194, 0.0717, 0.8215], ["O", 0.1758, 0.8112, 0.5189], ["Tm", 0.1713, 0.1055, 0.7423], ["Zr", 0.2627, 0.5843, 0.833], ["Tm", 0.5499, 0.9224, 0.8902], ["O", 0.5141, 0.5672, 0.5843], ["O", 0.374, 0.3962, 0.7102], ["O", 0.8278, 0.1838, 0.671], ["Zr", 0.822, 0.3916, 0.5587], ["O", 0.9701, 0.835, 0.7312], ["Tm", 0.7282, 0.4689, 0.9012], ["O", 0.2781, 0.1883, 0.6873], ["O", 0.9696, 0.8411, 0.5623], ["O", 0.1276, 0.6655, 0.9744], ["O", 0.9433, 0.5862, 0.7758], ["O", 0.2216, 0.4469, 0.946], ["Zr", 0.5059, 0.9802, 0.6218], ["Zr", 0.1082, 0.5641, 0.6622], ["O", 0.9352, 0.302, 0.5928], ["O", 0.1352, 0.6257, 0.8789], ["O", 0.5635, 0.1454, 0.703], ["O", 0.6047, 0.626, 0.4929], ["O", 0.661, 0.4527, 0.5415], ["O", 0.1414, 0.5421, 0.7304], ["Zr", 0.5412, 0.3856, 0.5867], ["O", 0.1521, 0.2647, 0.8673], ["Zr", 0.6737, 0.1203, 0.5581], ["Tm", 0.9024, 0.9416, 0.9025], ["O", 0.3612, 0.9309, 0.6641], ["O", 0.6279, 0.088, 0.4946], ["Zr", 0.8549, 0.2453, 0.9242], ["O", 0.0089, 0.1468, 0.7122], ["Tm", 0.3913, 0.6644, 0.6149], ["O", 0.1644, 0.7242, 0.6969], ["O", 0.8861, 0.7629, 0.886], ["O", 0.7705, 0.3648, 0.957], ["Zr", 0.5333, 0.6506, 0.8655], ["Zr", 0.1904, 0.8916, 0.8194], ["Tm", 0.0055, 0.2384, 0.6485], ["O", 0.1429, 0.9741, 0.6912], ["O", 0.9413, 0.3885, 0.5117], ["O", 0.3576, 0.1884, 0.7716], ["O", 0.6104, 0.9565, 0.5702], ["O", 0.4239, 0.2399, 0.8471], ["O", 0.0432, 0.0991, 0.5164], ["O", 0.2797, 0.4543, 0.7867], ["O", 0.3831, 0.752, 0.7377], ["O", 0.529, 0.2417, 0.5546], ["O", 0.3609, 0.3876, 0.5825], ["Zr", 0.4825, 0.811, 0.7855], ["Zr", 0.2802, 0.304, 0.8244], ["O", 0.3764, 0.6049, 0.9602], ["O", 0.8114, 0.0028, 0.7292], ["Zr", 0.618, 0.7457, 0.6816], ["O", 0.3314, 0.8607, 0.9641], ["O", 0.6277, 0.1178, 0.6209], ["O", 0.0903, 0.4782, 0.8275], ["O", 0.7077, 0.6317, 0.872], ["O", 0.7661, 0.2469, 0.5281], ["O", 0.5011, 0.3207, 0.6477], ["O", 0.7422, 0.6338, 0.6912], ["Tm", 0.2838, 0.3568, 0.6442], ["O", 0.4513, 0.32, 0.9464], ["O", 0.7283, 0.5939, 0.9552], ["O", 0.2816, 0.5482, 0.6556], ["O", 0.4155, 0.0518, 0.8952], ["O", 0.3823, 0.4265, 0.489], ["Tm", 0.0688, 0.2878, 0.5459], ["O", 0.5108, 0.9916, 0.773], ["O", 0.8098, 0.5598, 0.5883], ["O", 0.1765, 0.5879, 0.4922], ["O", 0.3598, 0.6404, 0.8826], ["O", 0.1865, 0.9707, 0.5785], ["O", 0.0087, 0.2967, 0.9421], ["O", 0.1826, 0.2245, 0.6046], ["O", 0.4167, 0.8375, 0.5906], ["O", 0.8753, 0.8291, 0.9638], ["Tm", 0.8254, 0.5014, 0.7282], ["Tm", 0.9654, 0.6305, 0.8507], ["Zr", 0.0817, 0.4234, 0.7703], ["O", 0.482, 0.6575, 0.6748], ["Zr", 0.0479, 0.1513, 0.8363], ["O", 0.7097, 0.9138, 0.9222], ["O", 0.2445, 0.078, 0.8362], ["O", 0.388, 0.8439, 0.4879], ["O", 0.8683, 0.8321, 0.6428], ["Tm", 0.3333, 0.5705, 0.724], ["O", 0.9422, 0.5645, 0.6836], ["Zr", 0.7495, 0.7395, 0.9239], ["O", 0.076, 0.0125, 0.7932], ["O", 0.9059, 0.2194, 0.8637], ["Zr", 0.6368, 0.0025, 0.7303]]}, "definitions": "The barrier for holes is the channel's valence edge less the insulator's, and that for electrons is the insulator's conduction edge less the channel's. By our own rule, the glass's valence edge passes over one filled level for every 20 anions, which in oxides usually puts it 0.2 to 0.7 eV under the highest, and with nitrogen can put it further. Its conduction edge passes over up to as many empty levels that are spread over fewer than ten atoms.", "run_times": ["r²SCAN and HSE06 on the channel's crystal in our DFT code (8 atoms): 28 s on 16 vCPUs (AMD EPYC).", "melt, quench and vibrations of the glass with PET-MAD, 6 runs (98 atoms): 2,028 to 2,115 s each on 4 vCPUs (AMD EPYC).", "r²SCAN relaxation of the glass in our DFT code, 6 runs (98 atoms): 185 to 569 s each on 16 vCPUs (AMD EPYC, Intel Xeon).", "levels of the glass in our DFT code, once with HSE06 and twice with dielectric-dependent PBE0, 6 runs (98 atoms): 231 to 616 s each on 16 vCPUs (AMD EPYC, Intel Xeon).", "melt and quench of the insulator on the channel with PET-MAD, 10 runs (240 atoms): 1,136 to 1,668 s each on 16 vCPUs (AMD EPYC).", "r²SCAN relaxation of the stack in our DFT code, 10 runs (240 atoms): 244 to 1,246 s each on 16 vCPUs (AMD EPYC, Intel Xeon)."]}